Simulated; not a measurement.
{"formula": "TiIrAl3", "space_group": "Pm-3m", "property": "plasma frequency and Fermi velocity", "method": {"name": "r²SCAN", "program": "The DFT code and BoltzTraP2 26.3.1", "known_error": "In our tests on 28 metals, its plasma frequencies missed the measured ones by 13% in the median and were mostly too high, most of all in the magnets Fe and FeSn, at 1.7 and 2.6 times the measured."}, "notes": ["BoltzTraP2 interpolated the bands from 344 irreducible k-points. The sums over the Fermi surface are at 300 K, without spin–orbit coupling, averaged over magnetic domains. The plasma frequency is Drude's, unscreened. All electrons are taken to have one mean free path λ, which isn't calculated. Correlations that make electrons heavier are left out.", "These are the figures of the magnetic order that is given, and can change much with that order.", "The remaining notes are on the crystal's structure and ground state.", "r²SCAN can give a metal moments that are too large, or that the real one lacks, and can choose the wrong order."], "caution": "The crystal's structure or ground state is in some doubt; see the notes after the results.", "structure": {"cell": {"a": 6.13}, "sites": [["Ti", "3c", 0, 0.5, 0.5], ["Ir", "3d", 0.5, 0, 0], ["Al", "1b", 0.5, 0.5, 0.5], ["Al", "8g", 0.223, 0.223, 0.223]], "relaxed_in": "r²SCAN", "starting_structure": "a calculated one from the Alexandria database"}, "values": {"plasma_frequency_eV": 2.0, "rms_fermi_velocity_1e5_m_per_s": 2.16, "resistivity_times_mean_free_path_1e-16_ohm_m2": 29.9}, "ground_state": {"method": "r²SCAN", "program": "dft", "energy_above_hull_meV_per_atom": 82, "magnetic_order": "antiferromagnetic"}, "notes_on_the_results": {"notes": ["On their own k-mesh, these sums have 0.50 states per eV and atom at the Fermi level.", "The remaining notes are on the crystal's structure and ground state.", "In its magnetic order, a distortion strains the crystal by up to 0.6% and shifts atoms by up to 0.06 Å, which is averaged out in the structure that is given."]}, "run_times": {"this_property": ["r²SCAN single point with band energies, 7 runs (30 atoms, 6×6×6 k-mesh, spin-polarised): from 33 s (bands at 65 k-points) to 1.7 min (bands at 320 k-points) on 16 vCPUs, summing to 8.1 min.", "BoltzTraP2, band interpolation and Boltzmann transport, 4 runs (30 atoms, 20 bands): from 3 s (28 irreducible k-points) to 5 s (344 irreducible k-points) on 4 vCPUs (AMD EPYC), summing to 15 s.", "Together these used 2.2 vCPU-hours."]}}